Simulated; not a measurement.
{"formula": "In5GaI6", "space_group": "C2/m", "property": "Bader charges", "method": {"name": "r²SCAN+rVV10, with Bader's analysis of the density", "program": "our DFT code", "known_error": "In our tests on over 100 crystals, our DFT code's and VASP's mean charges of an element differed by 0.01 e in the median, and by about 0.3 e at most, in perchlorates, where our DFT code's match a calculation with all the electrons."}, "notes": ["A Bader charge is not an oxidation state: in a salt it's usually smaller, and in an alloy it also counts how the atoms share the space.", "Our own script averages the atoms' charges, and gives any maximum of the density on a bond between two like atoms of a non-metal or metalloid to those atoms.", "The values leave out spin–orbit coupling.", "The remaining notes are on the crystal's structure and ground state.", "The gap of a halide in r²SCAN+rVV10 is typically 25 to 35% too narrow, by our tests."], "structure": {"cell": {"a": 8.391, "b": 14.366, "c": 8.342, "beta": 109.14}, "sites": [["In", "2a", 0, 0, 0], ["In", "4g", 0, 0.3289, 0], ["In", "4h", 0, 0.1648, 0.5], ["Ga", "2d", 0, 0.5, 0.5], ["I", "4i", 0.2643, 0, 0.7531], ["I", "8j", 0.2393, 0.339, 0.7395]], "relaxed_in": "r²SCAN+rVV10", "starting_structure": "a calculated one from the Alexandria database"}, "values": {"mean_charges_e": {"In": 0.62, "Ga": 0.56, "I": -0.61}, "mean_basin_volumes_Å3": {"In": 31.9, "Ga": 25.2, "I": 48.4}}, "ground_state": {"method": "r²SCAN+rVV10", "program": "our DFT code", "energy_above_hull_meV_per_atom": 78, "magnetic_order": "none"}, "run_times": {"this_property": ["Our DFT code, r²SCAN+rVV10 single point with Bader charges (12 atoms, 84 k-points): 21 s on 16 vCPUs (Intel Xeon)."]}}